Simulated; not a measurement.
{"material": "amorphous Ge₃₀Si₃₀Se₄₀", "family": "infrared chalcogenide glasses", "design": {"base": "Se", "second": "Ge", "second_percent": 30, "third": "Si", "third_percent": 30, "fourth": null, "fourth_percent": 0}, "nominal_atomic_percent": {"Ge": 30.0, "Se": 40.0, "Si": 30.0}, "method": "One cell of this glass, which learned potentials quenched from the melt and DFT then relaxed. One cell's values scatter about the glass's. The melts were cooled under a load, which was chosen to bring six trial glasses near their measured densities. So fast a quench leaves more disorder than a real glass has, and the composition may really crystallise or unmix. VASP then calculated the cells in r²SCAN+rVV10 at one k-point, without spin. A cell counts as relaxed if no force is over 0.15 eV/Å. A learned potential proposes how the ions follow a strain or a field, and directions in which it slides are pinned. That can leave one cell's modulus a fifth too high. The moduli are Voigt's averages, an upper bound. Neighbours are counted within 0.4 Å of the sum of their covalent radii but not across four-membered rings, and their means are over the atoms. The mean bond length averages each kind of bond's median. The formation energy is from the elements' crystals and molecules, whose runs had their own cutoff and k-meshes, with no correction. The electrons' responses are plain r²SCAN's. The spectrum is of independent electrons on a finer mesh, with the empty bands raised by HSE06's shift. Tauc's line is fitted where α is 100,000 to 400,000 per cm. The index is at 1550 nm, from that spectrum alone. The index leaves out the defects' absorption, below the Tauc gap or under 0.25 eV in r²SCAN. A nearly gapless cell's index can be a fifth from the others'.", "check_against_measurements": {"summary": "Against measurements on chalcogenide films and glasses, this method's mean error, and its root-mean-square error in a change, were: density 3% low and 4% (32 cases, and 1 with no value); Young's modulus 14% low and 20% (32 cases); index 7% high and 11% (18 cases); dielectric constant κ 4% high and 24% (8 cases, and 2 with no value); Tauc gap 22% low and 29% (27 cases). Over amorphous materials of all sorts, they were 1% high and 2% for 50 bond lengths, and 1% high and 13% for 53 coordination numbers. Between like materials the Tauc gap did no better than predicting no change. There were too few cases to judge dielectric constant κ. No formation energy or thermal conductivity was compared.", "properties": {"density": {"bar": "met", "least_change_taken_as_resolved": "10%"}, "Young's modulus": {"bar": "missed, with an error in a change of 20%, against a bar of 13% and 44% for predicting no change", "least_change_taken_as_resolved": "22%"}, "refractive index": {"bar": "missed, with an error in a change of 11%, against a bar of 3.5% and 22% for predicting no change", "least_change_taken_as_resolved": "13%"}, "mean bond length": {"bar": "missed, with an error in a change of 2.7% among films, against a bar of 2% and 22% for predicting no change", "least_change_taken_as_resolved": "4%"}, "mean coordination number": {"bar": "missed, with an error in a change of 13% (15% among films), against a bar of 10% and 69% for predicting no change", "least_change_taken_as_resolved": "17%"}}, "failed": {"Tauc gap, between like materials": "an error in a change of 29%, against a bar of 9% and 24% for predicting no change"}}, "atoms_in_the_cell": {"Ge": 30, "Se": 40, "Si": 30}, "density_g_per_cm3": 4.003, "youngs_modulus_gpa": 40.396, "mean_coordination": 3.18, "mean_bond_length_angstrom": 2.389, "formation_energy_ev_per_atom": -0.098, "bulk_modulus_gpa": 29.476, "shear_modulus_gpa": 15.884, "failures": [], "structure_from_the_learned_potential": {"cubic_cell_side_angstrom": 13.716, "positions_angstrom": {"Ge": [[7.619, 1.8, 5.156], [13.472, 0.701, 3.036], [0.688, 3.977, 5.45], [12.619, 2.523, 4.339], [12.692, 13.645, 13.08], [6.175, 6.23, 5.188], [4.759, 0.743, 7.71], [5.881, 5.468, 11.075], [4.614, 7.885, 4.304], [1.131, 7.626, 4.296], [2.992, 6.307, 3.278], [7.627, 5.309, 3.318], [2.945, 2.229, 8.8], [0.478, 11.57, 12.969], [5.483, 7.807, 0.966], [9.185, 7.134, 0.153], [2.222, 0.606, 2.71], [3.169, 6.817, 0.792], [13.573, 1.652, 0.791], [0.2, 12.565, 10.64], [10.937, 5.998, 5.643], [10.375, 10.539, 0.077], [5.657, 9.556, 2.77], [0.661, 3.166, 7.816], [11.232, 3.587, 2.551], [3.057, 4.153, 4.521], [8.714, 9.137, 12.48], [10.12, 5.648, 3.412], [4.017, 3.972, 10.268], [8.904, 0.399, 0.916]], "Se": [[8.1, 12.267, 11.463], [6.59, 4.453, 13.288], [12.256, 10.119, 12.327], [1.496, 12.657, 5.721], [10.966, 4.357, 9.076], [7.863, 5.317, 9.798], [13.614, 11.219, 8.676], [12.768, 3.868, 0.737], [4.921, 11.259, 9.838], [4.877, 4.406, 6.167], [13.482, 5.949, 11.022], [2.943, 5.635, 8.842], [2.749, 12.032, 2.317], [8.966, 2.189, 11.473], [5.129, 11.053, 13.389], [13.616, 6.977, 7.758], [7.992, 8.81, 3.325], [2.252, 9.108, 1.112], [2.401, 0.346, 10.349], [2.776, 4.464, 12.276], [7.518, 10.885, 6.885], [12.919, 7.117, 0.918], [10.867, 9.496, 5.966], [12.32, 0.586, 10.822], [10.24, 12.116, 8.686], [9.534, 8.541, 9.329], [6.983, 0.603, 8.749], [12.943, 1.193, 7.698], [12.925, 10.498, 3.01], [8.048, 7.178, 6.448], [8.086, 3.592, 6.782], [2.238, 1.666, 0.577], [5.248, 12.252, 5.0], [5.486, 0.785, 12.275], [2.716, 9.394, 7.447], [7.85, 12.855, 2.621], [2.906, 8.196, 11.397], [5.406, 2.306, 2.064], [10.193, 5.385, 12.552], [5.661, 8.194, 8.871]], "Si": [[1.896, 11.509, 7.673], [9.453, 0.37, 5.752], [5.819, 12.32, 11.652], [2.824, 9.208, 5.182], [9.522, 10.18, 7.703], [13.156, 5.055, 8.912], [10.371, 3.944, 6.859], [9.58, 10.229, 4.182], [10.838, 9.632, 2.339], [7.184, 6.204, 1.121], [7.383, 2.969, 3.077], [5.188, 7.861, 11.115], [7.77, 0.536, 12.534], [0.399, 8.538, 2.228], [8.406, 12.933, 7.538], [3.93, 1.975, 3.82], [3.532, 12.726, 8.841], [11.32, 1.871, 6.221], [5.283, 0.847, 5.404], [11.793, 12.706, 2.675], [2.05, 6.114, 10.873], [7.713, 7.28, 8.686], [10.829, 7.362, 1.889], [9.171, 2.644, 1.593], [3.09, 11.524, 4.507], [6.269, 9.113, 12.849], [13.384, 6.194, 5.607], [9.727, 12.558, 3.964], [10.844, 12.849, 0.535], [8.857, 3.701, 13.192]]}}, "structure_relaxed_by_dft": {"cubic_cell_side_angstrom": 13.687, "positions_angstrom": {"Ge": [[7.609, 1.778, 5.16], [13.485, 0.703, 3.078], [0.675, 4.011, 5.433], [12.586, 2.561, 4.314], [12.701, 13.561, 13.047], [6.169, 6.223, 5.22], [4.709, 0.678, 7.616], [5.885, 5.486, 11.036], [4.605, 7.881, 4.339], [1.13, 7.675, 4.29], [3.006, 6.312, 3.288], [7.544, 5.291, 3.313], [2.989, 2.294, 8.628], [0.534, 11.486, 12.89], [5.384, 7.746, 1.008], [9.126, 7.18, 0.15], [2.259, 0.628, 2.715], [3.076, 6.687, 0.771], [13.569, 1.6, 0.797], [0.153, 12.606, 10.609], [10.996, 5.721, 5.503], [10.334, 10.5, 0.061], [5.659, 9.533, 2.784], [0.677, 3.173, 7.778], [11.164, 3.564, 2.52], [3.055, 4.158, 4.537], [8.734, 9.129, 12.322], [10.028, 5.644, 3.326], [4.049, 4.009, 10.128], [8.905, 0.378, 0.893]], "Se": [[8.01, 12.22, 11.416], [6.537, 4.434, 13.263], [12.272, 10.04, 12.311], [1.552, 12.674, 5.71], [10.96, 4.356, 9.085], [7.965, 5.411, 9.912], [13.494, 11.264, 8.614], [12.594, 3.739, 0.596], [4.667, 11.247, 9.983], [4.846, 4.378, 6.205], [13.466, 5.974, 10.995], [2.899, 5.684, 8.749], [2.704, 12.009, 2.306], [8.932, 2.186, 11.46], [5.122, 10.971, 13.459], [13.532, 6.996, 7.754], [7.984, 8.773, 3.339], [2.291, 9.08, 1.076], [2.316, 0.51, 10.273], [2.833, 4.446, 12.175], [7.519, 10.834, 6.858], [12.912, 7.035, 0.963], [10.912, 9.504, 5.918], [12.19, 0.617, 10.829], [10.178, 12.124, 8.698], [9.678, 8.456, 9.172], [6.868, 0.542, 8.758], [12.921, 1.169, 7.676], [12.887, 10.479, 3.052], [8.112, 7.094, 6.428], [8.038, 3.539, 6.862], [2.27, 1.665, 0.566], [5.307, 12.172, 4.896], [5.454, 0.783, 12.322], [2.791, 9.459, 7.488], [7.845, 12.849, 2.658], [2.905, 8.218, 11.33], [5.366, 2.317, 2.069], [10.209, 5.361, 12.624], [5.738, 8.233, 8.86]], "Si": [[1.836, 11.517, 7.682], [9.449, 0.36, 5.752], [5.74, 12.273, 11.726], [2.825, 9.205, 5.235], [9.554, 10.17, 7.657], [13.158, 5.044, 8.903], [10.312, 3.855, 6.916], [9.582, 10.203, 4.148], [10.832, 9.625, 2.305], [7.143, 6.192, 1.115], [7.348, 2.938, 3.089], [5.199, 7.862, 11.099], [7.742, 0.515, 12.493], [0.444, 8.528, 2.172], [8.348, 12.904, 7.526], [3.931, 1.985, 3.851], [3.426, 12.749, 8.863], [11.304, 1.843, 6.189], [5.309, 0.783, 5.345], [11.803, 12.67, 2.709], [2.068, 6.129, 10.814], [7.776, 7.285, 8.662], [10.801, 7.371, 1.87], [9.125, 2.612, 1.599], [3.098, 11.485, 4.487], [6.292, 9.043, 12.885], [13.373, 6.238, 5.603], [9.731, 12.528, 3.979], [10.855, 12.782, 0.563], [8.813, 3.698, 13.184]]}}, "run_times": ["melt and quench on a learned NEP in LAMMPS, and an anneal on PET-MAD-S 1.6, 6 runs (100 atoms): 1,296 to 1,346 s each on 4 vCPUs (AMD EPYC).", "r²SCAN+rVV10 relaxation in VASP, 6 runs (100 atoms): 310 to 1,901 s each on 16 vCPUs (AMD EPYC).", "r²SCAN response to a field in VASP, 4 runs (100 atoms): 1,047 to 2,130 s each on 16 vCPUs (AMD EPYC, Intel Xeon).", "r²SCAN+rVV10 force constants in VASP, 4 runs (100 atoms): 335 to 651 s each on 16 vCPUs (AMD EPYC).", "r²SCAN+rVV10 elastic constants in VASP, 6 runs (100 atoms): 588 to 908 s each on 16 vCPUs (AMD EPYC, Intel Xeon).", "HSE06 levels in VASP, 4 runs (100 atoms): 106 to 270 s each on 16 vCPUs (AMD EPYC).", "r²SCAN optical spectrum in VASP, 4 runs (100 atoms): 357 to 744 s each on 16 vCPUs (AMD EPYC, Intel Xeon)."]}